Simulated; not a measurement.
{"formula": "Hf4C2Te", "space_group": "R-3m", "property": "relaxed structure and formation energy", "method": {"name": "r²SCAN", "program": "dft", "known_error": "On alloys and other crystals with few anions or none in our tests, it missed measured formation enthalpies by 0.05 eV per atom and volumes by 1.5% on average. Its competing phases and elements may have used any of our builds. Put on one zero, their energies agreed within 0.13 meV per atom in nine of ten, but about one magnetic run in fifty ended in another state."}, "notes": ["The values with spin–orbit coupling rest on a further run, with no atom moved. All the others leave it out.", "The hull is built from a list of measured and predicted phases of these elements, in the same method. Most of those were relaxed by a learned potential and then loosely by DFT, which in a few left the potential's cell as it was.", "In our tests the cohesive energies of 22 transition metals missed by 0.4 eV per atom on average, and a compound carries its elements' errors in proportion.", "The states at the Fermi level are averaged over about 0.1 eV.", "A label such as Hf1 counts that element's sites, in the structure's order.", "Our list of phases has no other structure of this formula, so none was compared."], "values": {"formation_energy_eV_per_atom": -0.792, "energy_above_hull_meV_per_atom": 112, "cohesive_energy_eV_per_atom": 6.93, "band_gap_eV": 0.0, "states_at_fermi_level_per_eV_per_atom": 0.49, "unenhanced_sommerfeld_coefficient_mJ_per_K2_per_mol_of_atoms": 1.15, "density_g_per_cm3": 11.95, "volume_Å3_per_atom": 17.18, "magnetic_order": "none", "formation_energy_with_spin_orbit_eV_per_atom": -0.79, "band_gap_with_spin_orbit_eV": 0.0, "states_at_fermi_level_with_spin_orbit_per_eV_per_atom": 0.49, "dimensions_of_bonding": 3, "is_polar": false, "nearest_neighbours_Å": {"Hf–C": 2.26, "Hf–Te": 2.96}, "neighbours": {"Hf1": "3 C at 2.35 Å and 12 Hf (3 at 3.10, 3 at 3.33 and 6 at 3.42 Å)", "Hf2": "3 C at 2.26 Å, 3 Te at 2.96 Å and 9 Hf (3 at 3.10 and 6 at 3.42 Å) [HfC₃Te₃ octahedron, angles 70 to 98°]", "C": "6 Hf (3 at 2.26 and 3 at 2.35 Å)", "Te": "6 Hf at 2.96 Å and 6 Te at 3.42 Å"}, "lowest_mixture_of_other_formulas": [{"formula": "Hf6C5", "space_group": "C2/m", "share_of_atoms": 0.524, "formation_energy_eV_per_atom": -1.04, "structure_is_from": "Alexandria"}, {"formula": "Hf3Te2", "space_group": "I4/mmm", "share_of_atoms": 0.357, "formation_energy_eV_per_atom": -0.698, "structure_is_from": "the Materials Project"}, {"formula": "Hf3C2", "space_group": "Fddd", "share_of_atoms": 0.119, "formation_energy_eV_per_atom": -0.929, "structure_is_from": "Alexandria"}], "energy_above_that_mixture_meV_per_atom": 112}, "structure": {"cell": {"a": 3.417, "c": 35.68}, "sites": [["Hf", "6c", 0, 0, 0.1291], ["Hf", "6c", 0, 0, 0.2713], ["C", "6c", 0, 0, 0.4264], ["Te", "3a", 0, 0, 0]], "relaxed_in": "r²SCAN", "before_relaxation": {"source": "a guess, made by putting other elements into a known structure and scaling its cell", "space_group": "R-3m", "cell": {"a": 3.394, "c": 36.158}, "sites": [["Hf", "6c", 0, 0, 0.1241], ["Hf", "6c", 0, 0, 0.28], ["C", "6c", 0, 0, 0.4225], ["Te", "3a", 0, 0, 0]]}}, "notes_on_the_results": {"notes": ["DFT reaches this structure both by itself and after a learned potential has taken the relaxation's first steps. No distortion of lower symmetry was looked for, except any that an order of spins or orbitals brings, so the crystal may be unstable against one.", "Through its 3 C, Hf1 shares edges with 3 Hf, and corners with 9 Hf (Hf–C–Hf 93 to 176°). Through its 3 C and 3 Te, Hf2 shares edges with 12 Hf, and corners with 6 Hf (Hf–C/Te–Hf 176 to 180°).", "The formation energy is relative to hcp Hf, graphite and trigonal Te.", "No lower state came from starting with parallel or opposed spins. The relaxation ended with a net 0.10 μB in its cell of 7 atoms, which counts as only a trace, so the final run had no spin."]}, "run_times": {"relaxation_and_ground_state": ["The learned potential PET-MAD, first guess at the structure, which DFT may not use (7 atoms): 12 s on 4 vCPUs (AMD EPYC).", "r²SCAN single point, 12 runs: from 5 s (7 atoms, 300 k-points, light settings) to 28 s (14 atoms, 169 k-points, spin-polarised, light settings) on 4 vCPUs (AMD EPYC), summing to 2.5 min.", "r²SCAN single point, 2 runs (14 atoms, spin-polarised, light settings): 18 s (196 k-points) and 33 s (150 k-points) on 16 vCPUs (AMD EPYC).", "r²SCAN relaxation, 5 runs (7 atoms): from 13 s (1,024 k-points, 4 steps) to 20 s (432 k-points, spin-polarised, 6 steps) on 16 vCPUs (AMD EPYC), summing to 83 s.", "r²SCAN relaxation (7 atoms, 128 k-points, spin-polarised, 6 steps): 28 s on 4 vCPUs (AMD EPYC).", "r²SCAN single point with band energies (7 atoms, 432 k-points, bands at 208 k-points): 17 s on 4 vCPUs (AMD EPYC).", "r²SCAN single point with density of states (7 atoms, 169 k-points, 1,352-point k-mesh for the density of states): 17 s on 4 vCPUs (AMD EPYC).", "r²SCAN+SOC single point with density of states (7 atoms, 169 k-points, 1,352-point k-mesh for the density of states): 30 s on 16 vCPUs (Intel Xeon).", "Together these used 59 vCPU-minutes."]}}